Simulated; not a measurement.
{"material": "amorphous Al₈₉Si₁₁ oxynitride with 50% N", "nominal_atomic_percent": {"Al": 39.66, "N": 27.72, "O": 27.72, "Si": 4.9}, "how_its_cells_were_made": "The learned potential PET-MAD-S 1.6 cooled 6 melts of about 101 atoms (starting temperature 3500 to 4200 K) at 77 to 93 K/ps, with its pressure corrected to DFT's, to 45% of their starting temperature, and then to 300 K in a few ps. VASP, in r²SCAN+rVV10 without spin, then relaxed each glass's atoms and volume at 0 K. Springs kept the hot anions from pairing. So fast a quench leaves more disorder than a real glass has, and the composition may really crystallise or unmix.", "cell": "Number 1 of 6. One cell's values scatter about the glass's.", "atoms_in_the_cell": {"Al": 40, "N": 28, "O": 28, "Si": 5}, "structure": {"method": "A learned potential's quench, last relaxed in r²SCAN+rVV10 by our DFT code.", "cubic_cell_side_angstrom": 10.334, "positions_angstrom": {"Al": [[6.06, 3.97, 8.98], [7.3, 1.79, 9.24], [2.09, 3.74, 9.45], [5.31, 4.87, 3.61], [9.61, 3.58, 8.14], [3.28, 7.91, 9.52], [3.19, 7.2, 2.18], [2.73, 7.12, 5.11], [7.95, 3.93, 1.24], [1.18, 9.16, 6.6], [0.24, 10.15, 3.38], [0.83, 9.98, 0.63], [3.19, 2.68, 2.06], [6.97, 4.03, 6.52], [10.16, 5.5, 10.32], [5.18, 9.76, 0.93], [9.92, 0.7, 8.52], [10.08, 2.36, 0.88], [8.13, 9.44, 7.09], [9.34, 7.82, 1.71], [0.59, 5.78, 3.16], [7.14, 6.43, 0.15], [7.59, 6.13, 3.25], [8.77, 6.55, 7.56], [4.6, 2.56, 5.04], [9.6, 7.92, 4.7], [9.73, 4.75, 5.24], [2.66, 4.16, 4.81], [4.27, 5.25, 0.72], [3.92, 5.47, 7.42], [0.41, 2.81, 3.35], [3.82, 10.23, 5.4], [7.85, 3.22, 3.66], [6.9, 7.26, 5.88], [5.3, 8.22, 3.8], [7.92, 0.91, 1.78], [2.04, 1.8, 7.12], [5.71, 8.11, 8.45], [3.97, 2.0, 10.02], [9.37, 1.8, 5.75]], "N": [[8.63, 7.88, 6.23], [0.94, 4.28, 4.32], [8.05, 2.26, 0.49], [1.78, 8.88, 9.65], [6.99, 9.92, 0.92], [0.1, 2.01, 7.29], [3.89, 3.49, 3.57], [2.33, 5.09, 8.21], [3.93, 0.92, 1.25], [0.27, 3.79, 9.82], [4.29, 8.77, 2.3], [1.59, 9.67, 2.2], [5.81, 5.29, 10.16], [10.18, 9.38, 7.8], [3.4, 3.64, 0.45], [10.01, 5.13, 7.01], [6.15, 6.66, 4.32], [7.7, 3.31, 8.15], [7.37, 7.79, 9.23], [9.34, 3.44, 2.41], [2.02, 6.82, 3.51], [5.32, 0.97, 5.53], [8.49, 3.38, 5.36], [6.91, 4.48, 2.69], [9.3, 6.18, 4.08], [10.32, 6.74, 8.84], [8.04, 0.18, 8.68], [9.56, 8.86, 0.17]], "O": [[4.74, 8.98, 9.7], [2.99, 2.78, 5.96], [8.09, 0.46, 5.79], [0.59, 9.13, 4.97], [4.44, 5.88, 2.38], [5.9, 3.79, 5.1], [1.45, 2.4, 2.01], [0.13, 6.39, 1.49], [2.48, 0.08, 6.62], [3.94, 8.45, 5.1], [6.31, 8.68, 6.9], [2.71, 2.15, 8.73], [1.6, 7.3, 6.62], [8.44, 5.23, 0.09], [5.57, 2.22, 9.37], [9.35, 8.77, 3.17], [6.58, 9.35, 4.13], [5.21, 4.3, 7.5], [7.27, 1.46, 3.47], [3.46, 5.58, 5.66], [3.16, 6.68, 0.44], [7.26, 5.81, 6.91], [7.7, 7.1, 1.74], [9.67, 0.7, 1.98], [0.38, 1.08, 10.03], [0.1, 1.37, 4.39], [3.22, 0.55, 3.88], [4.24, 7.12, 8.11]], "Si": [[1.04, 5.99, 7.64], [7.92, 9.29, 9.97], [0.26, 8.39, 9.16], [6.73, 0.48, 4.76], [3.15, 10.15, 2.44]]}}, "density": {"method": "The volume that VASP's r²SCAN+rVV10 gave after the learned potential's quench.", "known_error": "It was 4% from the measured density (root mean square) in 45 oxide glasses and dense films.", "g_per_cm3": 3.1}, "thermal_conductivity": {"method": "Calculated by the harmonic theory of Allen and Feldman, in r²SCAN+rVV10 without spin, by our plane-wave PAW DFT code. That relaxed the cell's atoms again at its volume, to 0.003 eV/Å, and found its force constants by perturbation theory, at 500 eV and Γ. They were interpolated to 4×4×4 wavevectors, with the long-ranged forces of the Born charges. A mode's diffusivity sums its couplings to the others by the heat flux, and we gave that sum's delta function a Gaussian's standard deviation of 1.6 meV, which is four spacings of the lower half of the modes. The modes have Bose–Einstein statistics, and the structure is frozen at every temperature. Anharmonicity, the long free paths of sound waves, any electrons' heat and a film's interfaces are left out.", "known_error": "It usually reads low, and it failed its check on films. For about 55 bulk oxide glasses at room temperature, it gave a median 0.8 of the measured value, and 0.65 to 1.1 for eight in ten. About a quarter of those were measured as diffusivities, which we multiplied by our own heat capacities. For 19 oxide and nitride films the median was 0.8 too, but that range was 0.5 to 1.6, and it predicted the changes between one laboratory's films no better than assuming none. In–Zn and In–Ga–Zn oxides read 0.45 to 0.75, and no oxide of Hf or Zr could be checked. Other temperatures are nearly unchecked, and the cold values can be much lower still, as Si₃N₄'s was at 100 K.", "cautions": ["Some of these results are doubtful; see the notes after them."], "at_300_k_w_per_m_k": 1.51, "along_x_y_and_z_at_300_k_w_per_m_k": [1.43, 1.57, 1.54], "by_temperature_w_per_m_k": {"100 K": 0.558, "150 K": 0.906, "200 K": 1.17, "250 K": 1.37, "300 K": 1.51, "400 K": 1.7, "500 K": 1.81, "600 K": 1.88}, "notes_on_the_results": {"cautions": ["In this cell, halving or doubling the Gaussian changes the value at 100 K by 16%."]}}, "dielectric_response": {"method": "Perturbation theory in r²SCAN+rVV10 by our DFT code, on a shifted 2×2×2 mesh, with the ions' part from the harmonic modes at Γ. One soft mode can dominate that part in a cell.", "known_error": "These weren't themselves checked against measurements. In 356 oxide cells both constants were a median 2% above those of a method in VASP, whose static constant erred by about 25% against measured oxides. That one was 1.6 to 1.8 times too high for five of nine films with much La or Zr, and only 0.4 to 0.6 of the four highest measured constants, those of Nb₂O₅, SrTa₂O₆, LaLuO₃ and a bismuth borate.", "electronic_dielectric_constant": 3.51, "static_dielectric_constant": 9.01, "mean_born_charges_e": {"Al": 2.68, "N": -2.33, "O": -2.03, "Si": 2.97}}, "run_times": ["r²SCAN+rVV10 relaxation, perturbation theory with a field and Allen–Feldman sums in our DFT code (101 atoms): 280 s on 16 vCPUs (AMD EPYC)."]}